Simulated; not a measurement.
{"formula": "KGdP4O12", "space_group": "C2/c", "property": "dielectric response", "method": {"name": "r²SCAN finite displacements for the vibrations and the Born charges, by forces and Berry phases, and HSE06 perturbation theory for the electronic permittivity, at 0 K, in its magnetic order", "program": "dft", "known_error": "In our tests of this method on magnetic insulators in which HSE06 gave a value, most of them with a U, the electronic permittivity was typically 5% from the measured one (12 crystals, whose mean errors reached 10%), and the static one typically 7% (15, many measured at room temperature, whose mean errors reached 21%)."}, "notes": ["Perturbation theory here doesn't take r²SCAN with spin, so the electronic permittivity is HSE06's, on the same structure.", "The indices and the reflectance, at normal incidence, hold well below the gap and above the vibrations, and the polarisability is by Clausius and Mossotti's relation. A single permittivity is a mean over directions, and the single index and the reflectance follow from the mean electronic permittivity. The principal indices are listed lowest first, and the birefringence is their spread.", "Tensors have x along a and y in the plane of a and b, and a Born tensor is that of the atom at its site's listed position, with a row for each direction of the field. An element's sites are numbered in the structure's order.", "The listed frequencies are harmonic, at Γ and transverse, with each degenerate set given once. Stability away from Γ wasn't calculated.", "The remaining notes are on the crystal's structure and ground state.", "The gap in r²SCAN is typically 20 to 30% too narrow, by our tests.", "r²SCAN can choose the wrong magnetic order, or give one to a crystal that really has none."], "caution": "Some of these results are doubtful; see the notes after them.", "values": {"static_permittivity": null, "electronic_permittivity": 2.55, "ionic_permittivity": null, "refractive_index": 1.6, "principal_refractive_indices": [1.592, 1.595, 1.602], "birefringence": 0.011, "reflectance_below_the_gap": 0.053, "electronic_polarisability_Å3_per_formula_unit": 19.4, "static_permittivity_tensor": null, "electronic_permittivity_tensor": [[2.57, 0, -0.01], [0, 2.53, 0], [-0.01, 0, 2.55]], "born_charges_e": [{"site": "K", "mean": 1.25, "tensor": [[1.19, 0, 0], [0, 1.34, 0], [-0.03, 0, 1.22]]}, {"site": "Gd", "mean": 4.16, "tensor": [[4.17, 0, 0.34], [0, 3.77, 0], [-0.15, 0, 4.54]]}, {"site": "P1", "mean": 3.63, "tensor": [[3.68, -0.14, -0.26], [-0.25, 3.96, 0.31], [0.39, 0.24, 3.24]]}, {"site": "P2", "mean": 3.63, "tensor": [[3.93, 0.32, -0.12], [-0.23, 3.54, 0.43], [-0.29, 0.15, 3.42]]}, {"site": "O1", "mean": -1.65, "tensor": [[-1.23, -0.05, 0.02], [-0.02, -2.0, 0.96], [-0.05, 0.8, -1.73]]}, {"site": "O2", "mean": -1.69, "tensor": [[-1.6, -0.9, 0.17], [-0.96, -2.38, 0.38], [0.09, 0.32, -1.1]]}, {"site": "O3", "mean": -1.82, "tensor": [[-2.42, -1.14, 0.45], [-1.05, -1.97, 0.14], [0.29, 0.12, -1.06]]}, {"site": "O4", "mean": -1.61, "tensor": [[-1.31, -0.19, -0.55], [-0.09, -1.35, -0.45], [-0.33, -0.4, -2.18]]}, {"site": "O5", "mean": -1.59, "tensor": [[-1.76, 0, -0.63], [0.1, -1.24, 0.05], [-0.7, -0.09, -1.76]]}, {"site": "O6", "mean": -1.6, "tensor": [[-1.98, 0.26, 0.75], [0.34, -1.11, -0.26], [0.7, -0.21, -1.71]]}], "infrared_active_frequencies_cm-1": [11, 88, 96, 115, 132, 140, 156, 157, 166, 171, 175, 176, 200, 215, 230, 256, 262, 309, 310, 313, 318, 337, 348, 388, 392, 469, 470, 474, 476, 495, 498, 533, 537, 572, 573, 691, 701, 724, 744, 986, 994, 1009, 1014, 1111, 1113, 1119, 1123, 1228, 1246, 1261, 1352], "permittivity_that_each_adds": null, "other_optical_frequencies_cm-1": [41, 82, 90, 91, 106, 112, 119, 132, 134, 151, 153, 155, 163, 182, 187, 197, 214, 230, 237, 247, 321, 326, 339, 343, 357, 365, 398, 399, 456, 458, 463, 464, 492, 494, 546, 547, 577, 579, 674, 677, 793, 810, 912, 912, 1053, 1059, 1072, 1078, 1155, 1180, 1221, 1235, 1246, 1268], "highest_polar_longitudinal_frequency_cm-1": 1352}, "structure": {"cell": {"a": 7.847, "b": 12.37, "c": 10.522, "beta": 110.78}, "sites": [["K", "4e", 0, 0.1837, 0.25], ["Gd", "4e", 0, 0.8805, 0.25], ["P", "8f", 0.0422, 0.3285, 0.9991], ["P", "8f", 0.2179, 0.4771, 0.4399], ["O", "8f", 0.0588, 0.2429, 0.5983], ["O", "8f", 0.0688, 0.428, 0.9125], ["O", "8f", 0.0948, 0.3722, 0.4293], ["O", "8f", 0.1491, 0.0126, 0.4184], ["O", "8f", 0.2117, 0.2989, 0.1138], ["O", "8f", 0.2196, 0.0264, 0.6771]], "relaxed_in": "r²SCAN", "starting_structure": "a measured one from the Crystallography Open Database"}, "ground_state": {"method": "r²SCAN", "program": "dft", "energy_above_hull_meV_per_atom": 0, "magnetic_order": "ferromagnetic", "kind_of_order_is_decided_in_this_method": false}, "notes_on_the_results": {"notes": ["The static permittivity is too unsure to count as a result. A polar vibration, at 11 cm⁻¹, is too near zero to tell whether the crystal would distort, since for such a vibration a real frequency under 24 cm⁻¹ can't be told from an imaginary one. As calculated, the static permittivity would be 6.44 along b, and from 6.15 to 70.7 in the plane of a and c, with a mean of 27.8. The polar vibrations' mean frequency, weighted by what each adds and taken over inverse squares, is only roughly 11 cm⁻¹.", "The lowest optical vibration's kinetic energy is 69% K and 19% O, and the highest one's 55% O and 45% P.", "The structure's symmetry forbids piezoelectricity.", "For comparison, the crystal was relaxed again and calculated wholly in PBEsol. Its volume there is 1.1% larger. Its gap on the k-mesh is then 3.58 eV. That gives a mean electronic permittivity of 2.78 and no firm static one, with the lowest vibration at 18i cm⁻¹. That relaxation, and any run in PBEsol with phonons or Berry phases, count in this record's times, but not in its values.", "The remaining notes are on the crystal's structure and ground state.", "The magnetic order is undecided, since the lowest states are too close to rank with confidence."]}, "run_times": {"this_property": ["r²SCAN finite-difference Γ-point phonons with their ground state (36 atoms, 24 k-points, spin-polarised): 22 min on 16 vCPUs (Intel Xeon).", "r²SCAN single point with Berry-phase polarisation, 57 runs (36 atoms, 48 k-points, spin-polarised): 23 s to 1.9 min each on 16 vCPUs, summing to 61 min.", "HSE06 single point (36 atoms, 9 k-points, spin-polarised): 62 s on 16 vCPUs (Intel Xeon).", "HSE06 DFPT permittivity and Born charges with their ground state (36 atoms, 9 k-points, further k-points of its own for the field's response, spin-polarised): 10 min on 32 vCPUs (Intel Xeon).", "PBEsol single point (36 atoms, 24 k-points, spin-polarised): 27 s on 4 vCPUs (AMD EPYC).", "PBEsol single point (36 atoms, 100 k-points, spin-polarised): 23 s on 16 vCPUs (AMD EPYC).", "PBEsol relaxation (36 atoms, 24 k-points, spin-polarised, 9 steps): 27 s on 16 vCPUs (AMD EPYC).", "PBEsol single point with band energies, 3 runs (36 atoms, 100 k-points, spin-polarised): from 22 s (bands at 10 k-points) to 39 s (bands at 39 k-points) on 16 vCPUs (AMD EPYC), summing to 99 s.", "PBEsol DFPT Γ-point phonons, permittivity and Born charges with their ground state (36 atoms, 3×3×3 k-mesh, further k-points of its own for the field's response, spin-polarised): 4.0 min on 16 vCPUs (Intel Xeon).", "Together these used 30 vCPU-hours."]}}